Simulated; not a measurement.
{"formula": "BaAg2SiSe2S2", "space_group": "C2", "property": "band gap under pressure", "method": {"name": "r²SCAN+rVV10, from cells of slightly less and more volume with the shape and atoms relaxed, at 0 K", "program": "dft", "known_error": "In our tests of r²SCAN on nine mostly stiff crystals without moments, the gap's dE/d ln V was on average 1.0 eV from the measured one and its dE/dP 7 meV per GPa, though a soft crystal's error per GPa can be many times that."}, "notes": ["The remaining notes are on the crystal's structure and ground state.", "r²SCAN+rVV10 puts Cu's and Ag's filled d levels too high, so such a compound's gap is typically 0.6 to 1.1 eV too narrow, and can close."], "values": {"gap_slope_with_pressure_meV_per_GPa": -32.7, "gap_slope_with_log_volume_eV": 1.42, "least_direct_gap_slope_with_log_volume_eV": 1.46, "hydrostatic_bulk_modulus_GPa": 43.5}, "structure": {"cell": {"a": 10.512, "b": 7.022, "c": 6.848, "beta": 129.98}, "sites": [["Ag", "4c", 0.1968, 0, 0.2116], ["Ba", "2a", 0, 0.4939, 0], ["Si", "2b", 0, 0.017, 0.5], ["Se", "4c", 0.1518, 0.817, 0.8416], ["S", "4c", 0.1547, 0.1906, 0.4742]], "relaxed_in": "r²SCAN+rVV10", "starting_structure": "a calculated one from the Open Quantum Materials Database"}, "ground_state": {"method": "r²SCAN+rVV10", "program": "dft", "energy_above_hull_meV_per_atom": 12, "band_gap_eV": 0.99, "magnetic_order": "none"}, "notes_on_the_results": {"notes": ["With 2% less and more volume (steps of 0.02 in ln V), and the shape and atoms relaxed, the pressure changes by +0.93 and −0.81 GPa, which is a bulk modulus of 43.5 GPa. Each 1% of volume changes a by 0.30%, b by 0.47% and c by 0.01%, and the angles too.", "The r²SCAN+rVV10 gap changes by −26 meV when squeezed and by +31 meV when stretched, so dE/d ln V is 1.42 eV and dE/dP is −32.7 meV per GPa.", "The least direct gap changes by −27 meV when squeezed and by +31 meV when stretched, so its dE/d ln V is 1.46 eV and its dE/dP is −33.6 meV per GPa."]}, "run_times": {"this_property": ["r²SCAN+rVV10 relaxation in a fixed cell, 9 runs (8 atoms, 192 k-points): from 10 s (3 steps) to 22 s (5 steps) on 16 vCPUs, summing to 2.5 min.", "r²SCAN+rVV10 single point with band energies, 2 runs (8 atoms, 5×5×5 k-mesh, bands at 68 k-points): 10 to 13 s each on 16 vCPUs (AMD EPYC).", "r²SCAN+rVV10 single point with band energies (8 atoms, 60 k-points, bands at 68 k-points): 20 s on 4 vCPUs (AMD EPYC).", "Together these used 47 vCPU-minutes."]}}